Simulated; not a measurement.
{"formula": "RbInTiF6", "space_group": "Cm", "property": "electric field gradients and quadrupole couplings", "method": {"name": "r²SCAN+U (U = 1.4 eV on Ti)", "program": "dft", "known_error": "In our tests on 74 crystals, none a known magnet or with a U, 83 quadrupole couplings lay typically 10% from the measured ones, but small ones can be far off, and in four salts with nearly degenerate d orbitals Fe's Mössbauer splittings were mostly 1.6 to 3 times too large."}, "notes": ["The gradients are for atoms at rest. Vzz is the tensor's principal value of largest size. A coupling is the size of eQVzz/h, for the isotope's tabulated quadrupole moment Q (Stone, IAEA, INDC(NDS)-0833, 2021). A site's number counts its element's sites in the structure's order.", "Spin–orbit coupling is left out, which can move the gradients at and beside In. In our tests it moved some heavy elements' by next to nothing, and Bi's in Bi₂Se₃ by over half.", "The remaining notes are on the crystal's structure and ground state.", "In our tests on five chlorides and bromides, the gap in r²SCAN with a U was up to 1.5 eV too narrow. We have tested no fluoride, whose gap may be several eV too narrow."], "caution": "Some of these results are doubtful; see the notes after them.", "structure": {"cell": {"a": 9.881, "b": 6.216, "c": 4.866, "beta": 92.44}, "sites": [["Rb", "2a", 0, 0, 0], ["In", "2a", 0.3422, 0, 0.6293], ["Ti", "2a", 0.6522, 0, 0.3092], ["F", "2a", 0.5087, 0, 0.0335], ["F", "2a", 0.7888, 0, 0.5795], ["F", "4b", 0.0484, 0.2897, 0.4947], ["F", "4b", 0.2384, 0.2814, 0.1247]], "relaxed_in": "r²SCAN+U (U = 1.4 eV on Ti)", "starting_structure": "a calculated one from the Alexandria database"}, "values": {"sites": {"Rb": {"Vzz_1e21_V_per_m2": -1.61, "asymmetry": 0.56, "isotope": "87Rb", "quadrupole_coupling_size_MHz": 5.18, "highest_NQR_line_MHz": 2.72}, "In": {"Vzz_1e21_V_per_m2": -6.35, "asymmetry": 0.12, "Vzz_axis": "along a", "isotope": "115In", "quadrupole_coupling_size_MHz": 118, "highest_NQR_line_MHz": 19.7}, "Ti": {"Vzz_1e21_V_per_m2": 0.87, "asymmetry": 0.97, "isotope": "49Ti", "quadrupole_coupling_size_MHz": 5.21, "highest_NQR_line_MHz": 1.0}, "F1": {"Vzz_1e21_V_per_m2": 6.73, "asymmetry": 0.21}, "F2": {"Vzz_1e21_V_per_m2": 4.53, "asymmetry": 0.34}, "F3": {"Vzz_1e21_V_per_m2": 4.33, "asymmetry": 0.76}, "F4": {"Vzz_1e21_V_per_m2": 4.71, "asymmetry": 0.21}}}, "ground_state": {"method": "r²SCAN+U", "program": "dft", "energy_above_hull_meV_per_atom": 23, "magnetic_order": "none"}, "notes_on_the_results": {"notes": ["By Löwdin's projections, In's p orbital along the axis of Vzz holds 0.25 electrons, and the two across it 0.17 each on average. These counts move charge from anions to cations, so they compare only between sites with like neighbours, and to about 0.03 electron. In our tests an imbalance of under 0.2 electron followed the gradient poorly.", "Where the asymmetry is near 1, Vzz's sign and axis say little."]}, "run_times": {"this_property": ["r²SCAN+U single point with electric field gradients (9 atoms, 256 k-points): 38 s on 4 vCPUs (Intel Xeon).", "r²SCAN+U single point (9 atoms, 256 k-points): 46 s on 4 vCPUs (Intel Xeon).", "Together these used 5.6 vCPU-minutes."]}}